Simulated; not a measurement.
{"formula": "KLiYF5", "space_group": "P2_1/c", "property": "point defect", "of": {"defect": "interstitial H"}, "method": {"name": "HSE06 supercell at one k-point, with the atoms held where r²SCAN left them after a search in PBEsol, and corrected for its size", "program": "VASP 6.6.1, with our DFT code for the band gap and the permittivities, and pydefect 0.10.1 for the correction", "known_error": "Hydrogen's levels were 0.09 eV from measured ones on average in eight semiconductors, though in wide gaps it came out deep where a shallow state is also seen."}, "notes": ["Charges from +1 to −1 were calculated, in a supercell of 96 atoms whose images lie 10.6 Å apart. There, at one mean-value k-point, away from Γ, VASP relaxed eleven defect structures with PBEsol, and then, with r²SCAN, the best at each charge that the defect held. A relaxation stops, often at its first step in the second functional, once it is predicted to gain under 4 meV more in the first or 8 meV in the second, and that gain is counted. One that runs out of steps may have up to 50 meV left. The size correction (after Kumagai and Oba) uses a static permittivity of 6.5 to 6.7 by axis.", "Only its likeliest places were calculated, so a lower one may have been missed. Only the nearest neighbours are listed, so longer bonds may be left out.", "The remaining notes are on the crystal's structure and ground state.", "The gap of a halide in r²SCAN is typically 25 to 35% too narrow, by our tests."], "caution": "Some of these results are doubtful; see the notes after them.", "structure": {"cell": {"a": 6.447, "b": 11.697, "c": 6.269, "beta": 113.58}, "sites": [["K", "4e", 0.0551, 0.1508, 0.0408], ["Li", "4e", 0.4394, 0.745, 0.5391], ["Y", "4e", 0.3176, 0.5026, 0.18], ["F", "4e", 0.044, 0.5095, 0.8249], ["F", "4e", 0.276, 0.6966, 0.2218], ["F", "4e", 0.2908, 0.175, 0.7834], ["F", "4e", 0.3345, 0.5331, 0.549], ["F", "4e", 0.4619, 0.1058, 0.4627]], "relaxed_in": "r²SCAN", "starting_structure": "a measured one from the Crystallography Open Database"}, "values": {"host_band_gap_eV": 9.56, "stable_charges": [1, -1], "transition_levels": [{"charges": "+1/-1", "above_valence_band_eV": 6.31, "below_conduction_band_eV": 3.25}]}, "ground_state": {"method": "r²SCAN", "program": "our DFT code", "energy_above_hull_meV_per_atom": 0, "magnetic_order": "none"}, "notes_on_the_results": {"notes": ["VASP then ran HSE06 on three of the defect's structures and on the perfect cell, with the atoms held. Those are the states that were stable in r²SCAN or might become so, and the hybrid hasn't tested any other charge. The valence-band top is the perfect cell's highest level, moved by r²SCAN's step from its k-point to the true top, and the gap of 9.6 eV is HSE06's by our DFT code.", "As the Fermi level rises through the gap, the defect's charge goes from +1 to −1. (+1/−1) lies 6.31 eV above the valence-band top and 3.25 eV below the conduction-band bottom. It takes more than one electron at once (negative U), and there the charge 0 lies 0.86 eV higher.", "Counting from the valence-band top, the study from r²SCAN's energies, in the same gap, has (+1/−1) at 6.18 eV.", "At a charge of +1, it has 2 F at 1.12 to 1.16 Å. At a charge of −1, it has 2 Y at 2.17 to 2.29 Å, 4 F at 2.34 to 2.56 Å and 2 K at 2.50 to 2.70 Å, and one F atom has moved 0.9 Å away from it.", "HSE06 often makes so wide a gap too narrow, by a few tenths of an eV or, in the widest, by over 2 eV, so levels may lie further from one edge or both than is given, and one just inside the true gap may be missed."]}, "run_times": {"this_property": ["Our DFT code, r²SCAN single point (32 atoms, 24 k-points): 24 s on 4 vCPUs (Intel Xeon).", "Our DFT code, HSE06 single point with band energies (32 atoms, 12 k-points, bands at 3 k-points): 2.0 min on 16 vCPUs (Intel Xeon).", "Our DFT code, r²SCAN single point with band energies (32 atoms, 48 k-points, bands at 4 k-points): 14 s on 16 vCPUs (Intel Xeon).", "Our DFT code, r²SCAN DFPT Γ-point phonons, permittivity and Born charges with their ground state (32 atoms, 24 k-points, further k-points of its own for the field's response): 87 s on 16 vCPUs (AMD EPYC).", "pydefect, finite-size charge corrections, 13 runs: 2 to 3 s each on 4 vCPUs (AMD EPYC), summing to 28 s.", "Its runs, timed or not, include those on the perfect crystal, and the semilocal search for the defect's structures."]}}